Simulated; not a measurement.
{"formula": "Nb2O2(SO4)3", "space_group": "Pna2_1", "property": "point defect", "of": {"defect": "Mo on Nb's site", "site": ["Nb", "4a", 0.0646, 0.1242, 0]}, "method": {"name": "r²SCAN supercell at one k-point, searched from several starting structures in PBEsol, relaxed in VASP, given its energies by single points in our DFT code, corrected for its size, and set against HSE06's band edges", "program": "VASP 6.6.1 for the supercells' structures, with our DFT code for their energies, our DFT code for the band edges and the permittivity, our DFT code for the search for higher spins, and pydefect 0.10.1 for the correction", "known_error": "Twenty donors' levels were 0.15 eV from measured ones on average, but the seven deeper than 0.1 eV were 0.4 off and the worst 1.4; formation energies were 0.5 eV off for Schottky and Frenkel pairs, nearly all in halides, and a like calculation of neutral oxygen vacancies was 0.8 eV off. All those tests but the oxygen vacancies' had VASP's energies for the supercells, and not our DFT code's. For those energies the cells weren't relaxed again in our DFT code, which would usually change the energies only slightly. A capture's relaxation and emission peak are more sensitive to that."}, "notes": ["Charges from +1 to −1 were calculated, in a supercell of 76 atoms whose images lie 8.7 Å apart. There, at one mean-value k-point, away from Γ, VASP relaxed twelve defect structures with PBEsol, and then, with r²SCAN, the best at each charge that the defect held. A relaxation stops, often at its first step in the second functional, once it is predicted to gain under 4 meV more in the first or 8 meV in the second, and that gain is counted. One that runs out of steps may have up to 50 meV left. The size correction (after Kumagai and Oba) uses a static permittivity of 5.2 to 10.8 by axis. Of two sites it is on the one that is lowest at a charge of +1, by 0.05 eV in PBEsol. Its other charges were started only there, and on another site its levels may differ.", "Where Mo has a partly filled d or f shell, its levels are less sure, since r²SCAN misplaces such a shell.", "The remaining notes are on the crystal's structure and ground state.", "In a wide-gap oxide of Ti, V, Nb, Ta, Mo or W, the gap in r²SCAN is typically 0 to 15% below the measured edge of absorption, by our tests."], "caution": "Some of these results are doubtful; see the notes after them.", "structure": {"cell": {"a": 9.964, "b": 11.889, "c": 8.686}, "sites": [["Nb", "4a", 0.0646, 0.1242, 0], ["Nb", "4a", 0.1193, 0.6205, 0.0459], ["S", "4a", 0.0542, 0.1392, 0.4323], ["S", "4a", 0.1675, 0.496, 0.6546], ["S", "4a", 0.2413, 0.3562, 0.1101], ["O", "4a", 0.0074, 0.0389, 0.5185], ["O", "4a", 0.0386, 0.7667, 0.9661], ["O", "4a", 0.0533, 0.4615, 0.5463], ["O", "4a", 0.0581, 0.1161, 0.2694], ["O", "4a", 0.0691, 0.1312, 0.8069], ["O", "4a", 0.1141, 0.5739, 0.7689], ["O", "4a", 0.1234, 0.6497, 0.2348], ["O", "4a", 0.1282, 0.8218, 0.5386], ["O", "4a", 0.137, 0.281, 0.0421], ["O", "4a", 0.1869, 0.1733, 0.4917], ["O", "4a", 0.2121, 0.4693, 0.0445], ["O", "4a", 0.2368, 0.3996, 0.7109], ["O", "4a", 0.2425, 0.3546, 0.2736], ["O", "4a", 0.2459, 0.0627, 0.0427]], "relaxed_in": "r²SCAN", "starting_structure": "a measured one from the Crystallography Open Database"}, "values": {"host_band_gap_eV": 4.75, "stable_charges": [1, 0, -1], "transition_levels": [{"charges": "+1/0", "above_valence_band_eV": 2.27, "below_conduction_band_eV": 2.48}, {"charges": "0/-1", "above_valence_band_eV": 4.4, "below_conduction_band_eV": 0.35}], "formation_energy_with_fermi_level_at_valence_band_top_eV": {"+1": -2.52, "0": -0.25, "-1": 4.14}, "formation_energy_with_fermi_level_in_mid_gap_eV": -0.25, "growth_for_these_energies": {"favours_the_defect": "most", "chemical_potentials_from_elements_at_0_K_eV": {"Mo": -4.19, "Nb": -7.18}, "in_equilibrium_with": ["solid SO₂ from the Materials Project", "solid MoO₂(SO₄) from the Materials Project"]}, "unpaired_electrons": {"+1": 0, "0": 1, "-1": null}, "capture_of_a_carrier": {"charge_before": 1, "captures": "electron", "zero_phonon_line_eV": 2.48, "relaxation_energy_eV": 1.07, "mean_phonon_energy_meV": 103, "huang_rhys_factor": 10.3, "classical_barrier_to_nonradiative_capture_eV": 0.47, "emission_peak_if_radiative_eV": 1.41, "emission_width_at_300_K_eV": 0.8}}, "ground_state": {"method": "r²SCAN", "program": "our DFT code", "energy_above_hull_meV_per_atom": 0, "magnetic_order": "none"}, "notes_on_the_results": {"notes": ["Its formation energy is below zero at every Fermi level, so either the crystal takes up this defect in bulk, or a competing phase that would limit it isn't listed.", "Aligned by the mean electrostatic potential, HSE06's valence-band top lies 0.79 eV below r²SCAN's, and its conduction-band bottom 0.45 eV above r²SCAN's, whose gap is 3.50 eV with the supercell's settings. Unless it is said below, a deep level stays put while those edges move, so its depth changes by that edge's shift.", "The formation energies and levels are from single points in our DFT code with r²SCAN, at the same k-point, on the structures that VASP relaxed: the perfect cell's and the defect's at charges of +1, 0 and −1. The elements' energies are our DFT code's too, as the chemical potentials are. The structures, the spins, the orbitals that decide which states count and the relaxation that follows a capture are VASP's. So are r²SCAN's own gap and band edges above, and the energy by which the perfect crystal traps a carrier, which therefore compares only roughly with the energies here.", "At a charge of +1, it has 5 O at 1.64 to 1.99 Å, where Nb had 5 O at 1.68 to 2.07 Å. At a charge of 0, with one unpaired electron and 80% of the atoms' spin on one Mo, it has 3 O at 1.63 to 2.03 Å, where Nb had 3 O at 1.68 to 2.03 Å. At a charge of −1, it has 3 O at 1.64 to 2.07 Å, where Nb had 3 O at 1.68 to 2.03 Å.", "Where a closed shell's last filled and first empty orbitals lay close in energy and were at least partly localised, our DFT code relaxed it in r²SCAN both without spin and as a triplet. For the charge of −1, where they lay 0.05 eV apart, the triplet puts an electron into the conduction band, and so isn't counted as a state of the defect; its total energy is 0.05 eV higher than the closed shell's. With the true, wider gap the defect might hold such a triplet, so the spin at −1 is unsure in r²SCAN. No state with opposed spins and no net moment was sought.", "At a charge of +1 the defect can capture an electron from the conduction-band bottom, which frees 2.48 eV. The atoms then move, by 1.9 amu^½ Å in mass-weighted distance, and give 1.07 eV to phonons, so the emission peaks at 1.41 eV. Of that relaxation, 0.38 eV is the correction for the cell's size, mostly for the ions' polarisation beyond it. The motion and its forces are only those within the cell. By the forces that set off that motion, the phonons' mean energy is 103 meV, and so the Huang–Rhys factor is 10. That makes the band 0.78 eV wide at half its height in the cold, and 0.80 eV at 300 K. The two states' parabolas cross 0.47 eV up, which is the classical barrier to capture without light. Any error in HSE06's gap passes into these energies. Stiff modes rule the phonons' mean energy, so the Huang–Rhys factor is a lower bound. This isn't the light of a transition within Mo's own d or f shells, which wasn't calculated. The electron is taken from its band's edge, though by this method it first traps itself in this crystal, by 0.91 eV, which would lower the zero-phonon line by as much. In our tests in GaN, this method's emission peaks were 0.15 to 0.9 eV too low.", "O₂ is taken as no richer than at 1000 K and 1 bar, and all else is at 0 K. With the Fermi level less than 2.52 eV above the valence-band top, or less than 0.60 eV below the conduction-band bottom, its energy is below zero, so it would form until it had pushed the Fermi level back.", "The level (0/−1) lies inside r²SCAN's own conduction band, and would leave the gap if it moved with that edge to HSE06's. By this method, the last electron at a charge of −1 is bound hardly more deeply, if at all, than one that traps itself in the perfect crystal, which gains 0.91 eV with its self-interaction avoided. So it may belong or pass to the host, and that charge may not be stable. Each charge's spin was chosen at a k-point that splits degenerate levels, and in PBEsol unless another came close there or a triplet was run as above, so a higher one may be the true one. Only the nearest neighbours are listed, so longer bonds may be left out. In such a compound of Nb, HSE06's gap may be too wide as well as too narrow, and the levels' depths err with it. The edges' error also passes into the formation energies of charged states, and of those with a shallow or localised carrier."]}, "run_times": {"this_property": ["Our DFT code, r²SCAN single point (76 atoms, 12 k-points): 90 s on 4 vCPUs (Intel Xeon Platinum 8124M).", "Our DFT code, HSE06 single point with band energies (76 atoms, 4 k-points, bands at 3 k-points): 6.2 min on 32 vCPUs (Intel Xeon).", "Our DFT code, r²SCAN single point with band energies (76 atoms, 24 k-points, bands at 4 k-points): 94 s on 4 vCPUs (Intel Xeon 6975P-C).", "Our DFT code, r²SCAN DFPT Γ-point phonons, permittivity and Born charges with their ground state (76 atoms, 12 k-points, further k-points of its own for the field's response): 11 min on 16 vCPUs (Intel Xeon 6975P-C).", "pydefect, finite-size charge corrections, 13 runs: 2 to 4 s each on 4 vCPUs, summing to 35 s.", "Our DFT code, r²SCAN relaxation of a supercell's atoms, to compare its spins, 2 runs (76 atoms, 1 k-point): 3.9 min (4 steps) and 10 min (spin-polarised, 5 steps) on 4 vCPUs (Intel Xeon).", "Our DFT code, r²SCAN single point, 4 runs (76 atoms, 1 k-point): from 19 s to 3.1 min (spin-polarised) on 4 vCPUs (Intel Xeon), summing to 4.9 min.", "Its runs, timed or not, include those on the perfect crystal, and any on an element, but not those behind its hull of competing phases."]}}